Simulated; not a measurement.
{"formula": "NaRhO2", "space_group": "R-3m", "property": "point defect", "of": {"defect": "F on O's site"}, "method": {"name": "HSE06 supercell at one k-point, with the atoms held where r²SCAN left them after a search in PBEsol, and corrected for its size", "program": "VASP 6.6.1, with our DFT code for the band gap and the permittivities, and pydefect 0.10.1 for the correction"}, "notes": ["Charges from +1 to −1 were calculated, in a supercell of 80 atoms whose images lie 10.3 Å apart. There, at one mean-value k-point, away from Γ, VASP relaxed twelve defect structures with PBEsol, and then, with r²SCAN, the best at each charge that the defect held. A relaxation stops, often at its first step in the second functional, once it is predicted to gain under 4 meV more in the first or 8 meV in the second, and that gain is counted. One that runs out of steps may have up to 50 meV left. The size correction (after Kumagai and Oba) uses a static permittivity of 6.0 to 11.0 by axis.", "Only the nearest neighbours are listed, so longer bonds may be left out.", "In such a compound of Rh, HSE06's gap may be too wide as well as too narrow, and the levels' depths err with it.", "The remaining notes are on the crystal's structure and ground state.", "In our tests on compounds of Rh, Ir, Pd, Pt or Au with oxygen or a halogen, the gap in r²SCAN was typically 30 to 50% narrower than HSE06's, which may itself be too wide."], "caution": "Some of these results are doubtful; see the notes after them.", "values": {"host_band_gap_eV": 3.22, "stable_charges": [1, 0, -1], "transition_levels": [{"charges": "+1/0", "above_valence_band_eV": 2.03, "below_conduction_band_eV": 1.18}, {"charges": "0/-1", "above_valence_band_eV": 2.46, "below_conduction_band_eV": 0.76}]}, "structure": {"cell": {"a": 3.116, "c": 15.318}, "sites": [["Na", "3a", 0, 0, 0], ["Rh", "3b", 0, 0, 0.5], ["O", "6c", 0, 0, 0.2337]], "relaxed_in": "r²SCAN", "starting_structure": "a measured one from the Crystallography Open Database"}, "ground_state": {"method": "r²SCAN", "program": "our DFT code", "energy_above_hull_meV_per_atom": 0, "magnetic_order": "none"}, "notes_on_the_results": {"notes": ["VASP then ran HSE06 on three of the defect's structures and on the perfect cell, with the atoms held. Those are the states that were stable in r²SCAN or might become so, and the hybrid hasn't tested any other charge. The valence-band top is the perfect cell's highest level, moved by r²SCAN's step from its k-point to the true top, and the gap of 3.2 eV is HSE06's by our DFT code.", "As the Fermi level rises through the gap, the defect's charge goes from +1 to 0, then −1. (+1/0) lies 2.03 eV above the valence-band top and 1.18 eV below the conduction-band bottom. (0/−1) lies 2.46 eV above the valence-band top and 0.76 eV below the conduction-band bottom.", "Counting from the valence-band top, the study from r²SCAN's energies, in the same gap, has (+1/0) at 1.80 eV; (0/−1) at 2.30 eV.", "At a charge of +1, it has 3 Na at 2.26 Å and 3 Rh at 2.26 Å, where O had 3 Rh at 2.07 Å and 3 Na at 2.36 Å, and lies 0.3 Å off the site. At a charge of 0, with one unpaired electron and 75% of the atoms' spin on three Rh, it has 3 Na at 2.15 Å and 3 Rh at 2.37 to 2.40 Å, where O had 3 Rh at 2.07 Å and 3 Na at 2.36 Å, and lies 0.5 Å off the site. At a charge of −1, it has 3 Na at 2.01 Å, where O had 3 Rh at 2.07 Å and 3 Na at 2.36 Å (of which 3 Rh are now 2.70 to 2.73 Å away), and lies 1.0 Å off the site.", "At a charge of +1, HSE06 leaves a force of 0.8 eV/Å, net of any in the perfect cell, on an atom, so that state might gain up to some tenths of an eV by relaxing."], "on_the_method": {"known_error": "Twenty donors' levels were 0.13 eV from measured ones on average, but the eight deeper than 0.1 eV were 0.3 off and the worst 1.2."}}, "run_times": {"this_property": ["Our DFT code, r²SCAN single point (4 atoms, 256 k-points): 4 s on 4 vCPUs (Intel Xeon).", "Our DFT code, HSE06 single point with band energies (4 atoms, 256 k-points, bands at 3 k-points): 19 s on 16 vCPUs (Intel Xeon).", "Our DFT code, r²SCAN single point with band energies (4 atoms, 500 k-points, bands at 4 k-points): 5 s on 4 vCPUs (Intel Xeon).", "Our DFT code, r²SCAN DFPT Γ-point phonons, permittivity and Born charges with their ground state (4 atoms, 432 k-points, further k-points of its own for the field's response): 22 s on 4 vCPUs (AMD EPYC).", "pydefect, finite-size charge corrections, 13 runs: 2 to 3 s each on 4 vCPUs (AMD EPYC), summing to 32 s.", "Its runs, timed or not, include those on the perfect crystal, and the semilocal search for the defect's structures."]}}